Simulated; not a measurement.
{"formula": "Si2(CN2)N2", "space_group": "Aea2", "property": "a calculation that gave no result", "of": {"calculation": "a search for hops in a learned potential", "settings": {"ion": "N", "by": "interstitial"}}, "method": {"name": "a search for hops in a learned potential, for the crystal as relaxed in r²SCAN", "program": "UPET 0.3.1, and the DFT code"}, "notes": ["The remaining notes are on the crystal's structure and ground state.", "The gap in r²SCAN is typically 20 to 30% too narrow, by our tests."], "structure": {"cell": {"a": 5.469, "b": 13.925, "c": 4.85}, "sites": [["Si", "8b", 0.0971, 0.2023, 0], ["C", "4a", 0, 0, 0.0489], ["N", "8b", 0.0286, 0.0856, 0.0551], ["N", "8b", 0.1257, 0.2281, 0.6543]], "relaxed_in": "r²SCAN", "starting_structure": "a calculated one from the Materials Project"}, "ground_state": {"method": "r²SCAN", "program": "dft", "energy_above_hull_meV_per_atom": 85, "magnetic_order": "none"}, "notes_on_the_results": {"notes": ["No barrier is given for interstitial N, since the search in the learned potential failed to reach the saddle of a hop that may decide the barrier, and a second search, in PET-OMat, gave no sound path either. So DFT had no sound path to calculate. The search ran in the learned potential PET-MAD, in a supercell of 84 atoms that repeats every 10.9 Å, with the crystal's lattice held. The interstitial and its saddles were then relaxed again in a cell of 252 atoms (13.9 Å), whose energies are given. The potential has no notion of charge. The interstitial can rest in several forms. Form A is at (0.36, 0.55, 0.12), with 1 C at 1.29 Å and 1 N at 1.30 Å. Form B, which is 0.01 eV lower, is at (0.38, 0.43, 0.13), with 1 C at 1.30 Å and 1 N at 1.31 Å. Form C, which is 0.04 eV higher, is at (0.00, 0.45, 0.36), with 1 C at 1.29 Å and 1 N at 1.31 Å. Form D, which is 0.20 eV higher, is a pair of N atoms 2.75 Å apart that share one N1 site. Energies are counted from the interstitial's lowest form. The interstitial's lowest hops are one from form A to form C, in which 2 atoms move together, by 1.04 and 0.88 Å, with its saddle at 0.85 eV; one from form B to form A, in which 2 atoms move together, by 0.92 and 0.88 Å, at 1.00 eV; one from form A to form C, in which 2 atoms move together, by 3.34 and 1.04 Å, at 1.49 eV in the smaller cell; one from form B to form B, in which 2 atoms move together, by 2.21 and 0.92 Å, at 1.54 eV; one from form B to form C, in which 2 atoms move together, by 2.21 and 1.04 Å, at 1.54 eV. A saddle that is given only for the smaller cell couldn't be followed into the larger. Of 40 candidate hops, 10 were followed to a saddle. As the potential relaxes them, without DFT, the hops that it followed to a saddle cross the crystal along c at 1.49 eV, which is at best an upper limit. That figure doesn't count as a value. Halfway along, and roughly relaxed by the potential in the smaller cell, one hop whose saddle wasn't reached lies at 0.20 eV. The search broke down there, so that is no result. Its band had its highest image at 14.83 eV when given up, which is no result either. The search was then repeated with PET-OMat as the potential. As the potential relaxes them, without DFT, the hops that it followed to a saddle cross the crystal in the ac plane at 1.00 eV, which is at best an upper limit. That figure doesn't count as a value. Halfway along, and roughly relaxed by the potential in the smaller cell, one hop whose saddle wasn't reached lies at 0.29 eV. The search broke down there, so that is no result. Its band had its highest image at 7.56 eV when given up, which is no result either. Every barrier, place, length and energy here, but the perfect crystal's, comes from structures that the learned potential relaxed and DFT didn't. Fixed settings of the search for hops, unless a run says otherwise: BFGS relaxes the defect's forms to 0.015 eV/Å or for 150 steps, whichever comes first. A band starts with 5 to 9 images between its ends, and has springs of 1 eV/Å² and the improved tangent. FIRE moves it to 0.3 eV/Å or for 25 steps, and then, with its top image climbing and looser limits for the others, to 0.04 eV/Å or for 80 steps. A band that passes a resting place is split there. A top image that hasn't settled is then moved on its own, by BFGS. A hop is given up if its ends relax to other places, if over 0.12 eV/Å is left on its top image, or if an atom jumps over 2.2 Å between images. In a larger cell BFGS relaxes each form and saddle to 0.01 eV/Å or for 110 steps, with a saddle kept from moving along its band. Any band still running 120 minutes into the search is stopped, and so is any relaxation at 180 minutes. Within one search, any second potential only recalculates the energies, with no atom moved, and its figures aren't given here."]}, "run_times": {"this_calculation": ["The learned potential PET-MAD, relaxations and nudged elastic bands for an interstitial's hops (85 atoms, at least 10 paths, minima and saddles relaxed again with 253 atoms): 2.0 h on 16 vCPUs (Intel Xeon).", "The learned potential PET-OMat, relaxations and nudged elastic bands for an interstitial's hops (85 atoms, at least 8 paths, minima and saddles relaxed again with 253 atoms): 91 min on 16 vCPUs (AMD EPYC).", "Together these used 57 vCPU-hours."]}}